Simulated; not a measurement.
{"title": "F₂ splitting its F–F bond, from starts over GaF₃ and Sb, on bare GaSb(110) (after 2 F₂)", "sort": "a cation's further halogenation", "process": "chemical etching, by neutral molecules or atoms in a vacuum, with no ions, light or solvent", "equation": "*GaF₃ + F₂(g) → *GaF₃–F + F (on 1 Ga and 1 Sb)", "notation": "A star marks an atom that is bound to the rest of the solid, a dot a dangling bond, and (g) one molecule or atom in the gas. A cation is written with every halogen that touches it, shared ones included, and without its other anions, so that isn't its valence.", "surface": "bare GaSb(110). The surface had already been through *Ga + *Sb + F₂(g) → *Ga–F + *Sb–F. Then came *GaF + *Sb + F₂(g) → *GaF–F + *Sb–F. Each earlier step gave the lowest such product that a search found, whatever its barrier.", "molecules": ["F₂, fluorine"], "series": [{"series": "A molecule parts over two of the surface's atoms (the etchant: F₂; the proton's relay: none; the surface: bare GaSb(110); the atoms to which its halves are drawn: Ga and Sb; the earlier steps' gas: F₂)", "what_changes": "the number of earlier steps on that atom", "here": "2"}, {"series": "A molecule parts over two of the surface's atoms (the etchant: X₂; the proton's relay: none; the surface: bare GaSb(110); the earlier steps: 2 × X₂ on one Ga; the atoms to which its halves are drawn: Ga and Sb)", "what_changes": "the halogen X", "here": "F"}], "method": {"slab": "The slab was cut from the bulk crystal, with 5 atomic layers and a bare, relaxed back. The lowest 2 are held. For this record DFT relaxed all but the 24 held atoms of the slab's 64 (Ga₃₀Sb₃₀F₄), in a periodic cell of 12.95 by 12.21 Å at 90° (1.58 nm²) that is 25 Å high. The cell's sides and the held atoms' places were set beforehand, with our DFT code, another plane-wave PAW code.", "dft": "Plane-wave PAW DFT in VASP 6.6.1, with a cutoff of 500 eV, a 2×2 mesh of k-points shifted from Γ by 0.5 and 0.5 of a step, Gaussian smearing of 0.01 eV and a dipole correction. Each gas is one molecule in a box, at the same cutoff. The PAW datasets are VASP's F_GW_new, Ga_d and Sb_GW, whose projectors are applied in real space on slabs. Structures were converged on r²SCAN+rVV10's own forces, to 0.045 eV/Å unless a doubt says otherwise, by our optimiser, in which a learned potential only chooses the next point. Each energy is then a single point from a fresh start, with its total moment held at a whole number. Where a closed shell on a slab had orbitals that polarise easily, or a narrow gap, a start with opposed moments was tried too, and a triplet if that won, if the gap was narrow or, in r²SCAN+rVV10, if one atom had filled and empty levels close together. A molecule with a small gap was tried at other total moments. Other methods began from r²SCAN+rVV10's moments, and on a slab kept an open shell's total. The lowest state is given, and that search can miss a lower one. The values in HSE06-D3(BJ), rev-vdW-DF2 and RPBE are such single points on r²SCAN+rVV10's structures, and not those methods' own minima or saddles. RPBE has no dispersion term, so can put a state that dispersion binds, as it does a large adsorbed molecule, far too high. The values on a finer k-mesh are single points on the same structures. Short launches in RPBE start each run, seed its spins, and print the charges of r²SCAN+rVV10's orbitals, which they then hold still. Their energies and forces, of which VASP can warn, aren't used. HSE06's exact exchange is on VASP's coarser grid (PRECFOCK = Fast), which by an estimate puts about 1% of such cases off by 0.02 to 0.05 eV, or over 10% of a small value.", "search": "Paths were searched with the potential PET-MAD (PET-MAD-S 1.6, learned from r²SCAN without spin), with D3(BJ) added. From 2 choices of reacting atoms it relaxed 96 poses with the bonds half made, tried to climb from 18 of them to saddles, and drove the bonds from 26 other starts, and found 6 paths, repeats included. The choices were of these sorts: over two bonded atoms; over two atoms that aren't bonded. One of the lowest paths was then tried in DFT. A lower path, or another reaction altogether, may exist. Any barrier between the gas and the path's start wasn't searched for in DFT. Beside those counts, a second search from 37 new starts, with another learned potential, offered DFT no further path.", "zero_point_terms": "They are harmonic, from the vibrations of 9 atoms at and around the reacting bonds, with all the others held. DFT's are from central differences of 0.03 Å, which soften the turning of an X–H, so that a free H₂'s or HF's reads up to about 200i cm⁻¹. "}, "known_errors": ["This sort of step hasn't been checked against measurements. Where 17 saddles from the same search were set against experiments, mostly for small molecules on silicon and metals, r²SCAN+rVV10's energy from the gas was off by 0.38 eV on average (70% of their mean size), and too low in 16. These checks, and any counts of repeated searches, are from calculations in our DFT code, another code. The quickest 26 of 28 steps that were searched afresh in both codes had the same sort of outcome, though in one a search found only a part of the path. Their r²SCAN+rVV10 barriers and other energies differed by a mean 0.018 eV (under 2%), and by at most 0.05 eV but for two reaction energies (0.13 and 0.28 eV), whose searches probably found different products. The other 2 weren't compared.", "In a random 44 steps with a whole barrier, a harder search from another seed moved that by a mean 0.04 eV (3%), and lowered no highest saddle by over 0.05 eV, but in two it found only a barrier 0.3 or 0.5 eV (5 or 48%) higher. Of eight with a partial or stray path, it lowered one by 1.05 eV (75% of those barriers' mean). Of 11 with no barrier, it gave a saddle in one. ", "Energies are electronic ones, extrapolated to no smearing, with no zero-point, thermal or entropy terms and no spin–orbit coupling. They hold for this slab and coverage, and the slab's size wasn't varied for this case.", "A surface that earlier steps prepared may not be in its lowest form. "], "doubts": ["In this step both of the molecule's halves form new bonds. A step in which one atom is taken and the rest escapes as a radical wasn't searched, and may be easier."], "reacting_bonds": {"mechanism_searched": "The molecule's F goes to Ga. Its other F is drawn towards Sb, but may end elsewhere.", "site_and_mechanism": "over two bonded atoms", "bonds_to_form": ["Ga49–F65"], "bonds_to_break": ["F65–F66"], "pairs_that_the_search_drew_together": ["Sb59–F66"], "bonds_free_to_break_or_stay": ["Ga49–Sb59"]}, "outcome": "No barrier was found along this path. DFT followed it downhill to the reacted state. It starts 0.08 eV below the reactants apart, with the gas's nearest atom 3.4 Å from one of the surface's. At the path's end Ga49 is bonded to halogens alone, and so has left the lattice.", "values": [{"quantity": "barrier from the path's start to its end", "definition": "No saddle was found, in r²SCAN+rVV10. The other methods didn't test that.", "eV": {"r²SCAN+rVV10": 0.0}}, {"quantity": "reaction energy", "definition": "The energy of the path's end less that of the reactants apart. It's negative where the step releases energy. The product is the minimum in which this path ends, and may not be the lowest.", "eV": {"r²SCAN+rVV10": -6.27, "HSE06-D3(BJ)": -5.96, "rev-vdW-DF2": -5.88, "RPBE": -5.14, "r²SCAN+rVV10 on a finer k-mesh": -6.28}, "agreement": "The slab's 3 methods with dispersion agree on the sign, and span 0.39 eV, or 6% of r²SCAN+rVV10's value. RPBE, without dispersion, has the same sign as r²SCAN+rVV10.", "zero_point_term_to_add_eV": {"r²SCAN+rVV10": 0.06}}], "states": {"about": "All of these are r²SCAN+rVV10's, unless a key names another method. An atom's number is its place in the cell, and a bonded neighbour is any atom within about 1.3 times the sum of the covalent radii, which at a saddle can be a mere contact. Energies count from the surface before the step, with any arriving gas far away. A slab's gap and edges are those of the whole thin slab at its k-points, surface states and underside included, so they aren't the material's own. Those points omit Γ, so they can overstate even the slab's gap, and serve only to compare states. Where a molecule has no bound empty level, its LUMO is a state of its box. The dipole is the whole cell's, and is positive where its positive end is on top. Bader's charges are from VASP's smooth valence density, in basins that critic2 found, and in tests lay up to 0.23 e from those of our DFT code (about 6% of Si's, and 10% of H's). ", "in_order": [{"state": "the surface before the step", "is": "a minimum", "lengths_Å": {"Ga49–Sb59": 2.56}, "bonded_neighbours_Å": {"Ga49": "F61 1.75, F63 1.94, F64 1.99, Sb59 2.56", "Sb59": "Ga49 2.56, Ga38 2.62, Ga53 2.67"}, "bader_charges_e": {"Ga49": 1.37, "Sb59": -0.24}, "gap_eV": {"r²SCAN+rVV10": 1.08, "HSE06-D3(BJ)": 1.43}, "band_edges_from_the_vacuum_eV": {"r²SCAN+rVV10": {"highest_filled": -5.57, "lowest_empty": -4.49}, "HSE06-D3(BJ)": {"highest_filled": -5.72, "lowest_empty": -4.29}}, "dipole_e_Å": -0.45}, {"state": "the arriving gas", "is": "a molecule of F₂", "lengths_Å": {"F65–F66": 1.4}, "bonded_neighbours_Å": {"F65": "F66 1.40", "F66": "F65 1.40"}, "bader_charges_e": {"F65": 0.0, "F66": 0.0}, "homo_lumo_gap_eV": {"r²SCAN+rVV10": 4.66, "HSE06-D3(BJ)": 7.13}}, {"state": "the path's start", "is": "no minimum, but the point from which DFT's free relaxation began, as the potential's search placed it", "energy_eV": -0.08, "lengths_Å": {"Ga49–F65": 3.55, "F65–F66": 1.4, "Sb59–F66": 3.85, "Ga49–Sb59": 2.55}}, {"state": "the path's end", "is": "a minimum", "energy_eV": -6.27, "lengths_Å": {"Ga49–F65": 1.75, "F65–F66": 2.62, "Sb59–F66": 2.09, "Ga49–Sb59": 3.65}, "bonded_neighbours_Å": {"Ga49": "F65 1.75, F61 1.82, F63 1.85, F66 1.94, F64 2.03", "Sb59": "F66 2.09, Ga38 2.59, Ga53 2.66", "F65": "Ga49 1.75", "F66": "Ga49 1.94, Sb59 2.09"}, "bader_charges_e": {"Ga49": 2.11, "Sb59": 0.35, "F65": -0.72, "F66": -0.74, "sum over the atoms from the gas": -1.46}, "gap_eV": {"r²SCAN+rVV10": 1.07, "HSE06-D3(BJ)": 1.43}, "dipole_e_Å": -0.58, "other_bonds_since_the_reactants": "Ga49–F66 formed"}]}, "structures": {"about": "Positions in Å of the reacting groups and the atoms that hold them, with the vacuum along +z. The minima and saddles are r²SCAN+rVV10's. The slab is periodic in its plane, so two bonded atoms may be printed a cell apart.", "the path's start": "Ga38 2.23 6.09 12.78; Ga49 2.98 3.12 15.77; Ga53 0.07 3.44 14.69; Sb59 1.85 5.36 15.26; F61 3.91 2.25 16.98; F63 1.27 2.19 15.81; F64 4.00 2.43 14.21; F65 1.54 3.80 18.95; F66 2.18 5.03 19.09", "the path's end": "Ga38 2.24 6.13 12.67; Ga49 3.45 2.45 15.86; Ga53 0.12 3.46 14.59; Sb59 1.67 5.55 15.13; F61 4.02 0.81 15.34; F63 1.60 2.30 15.72; F64 4.09 2.86 13.99; F65 4.17 2.56 17.45; F66 3.28 4.38 15.79"}, "run_times": ["search for the lowest product with the learned potential PET-MAD and D3(BJ), 3 runs (62 to 66 atoms): 99 to 154 s each on 16 vCPUs (AMD EPYC, Intel Xeon).", "r²SCAN+rVV10 relaxation in VASP, with the learned potential PET-MAD choosing the steps, 9 runs (60 to 66 atoms): 714 to 40,947 s each on 32 vCPUs (AMD EPYC, Intel Xeon).", "r²SCAN+rVV10 single point in VASP, after a rough start in RPBE, 12 runs (60 to 66 atoms): 1,232 to 28,856 s each on 32 vCPUs (AMD EPYC, Intel Xeon).", "r²SCAN+rVV10 relaxation of a molecule in VASP, with the learned potential PET-MAD choosing the steps (2 atoms): 123 s on 8 vCPUs (AMD EPYC).", "r²SCAN+rVV10 single point of a molecule in VASP, after a rough start in RPBE, 2 runs (2 atoms): 45 to 95 s each on 8 vCPUs (AMD EPYC).", "relaxations with the learned potential PET-MAD and D3(BJ) (64 atoms): 64 s on 8 vCPUs (Intel Xeon).", "search for the step's paths with the learned potential PET-MAD and D3(BJ) (66 atoms): 2,933 s on 16 vCPUs (AMD EPYC).", "starts for a second search with the learned potential PET-MAD and D3(BJ) (66 atoms): 160 s on 8 vCPUs (Intel Xeon).", "searches for saddles and their ends with a learned potential, and not DFT (66 atoms): 164 s on one shared H100.", "r²SCAN+rVV10 search for saddles and their ends in VASP, with the learned potential PET-MAD choosing the steps (66 atoms): 19,606 s on 32 vCPUs (AMD EPYC).", "rev-vdW-DF2 single point of a molecule in VASP, after a rough start in RPBE (2 atoms): 82 s on 8 vCPUs (AMD EPYC).", "RPBE single point of a molecule in VASP, after a rough start in RPBE (2 atoms): 48 s on 8 vCPUs (AMD EPYC).", "HSE06-D3(BJ) single point of a molecule in VASP, after a rough start in RPBE (2 atoms): 30 s on 8 vCPUs (AMD EPYC).", "rev-vdW-DF2 single point in VASP, after a rough start in RPBE, 2 runs (64 to 66 atoms): 735 to 1,631 s each on 32 vCPUs (AMD EPYC, Intel Xeon).", "RPBE single point in VASP, after a rough start in RPBE, 2 runs (64 to 66 atoms): 583 to 723 s each on 32 vCPUs (AMD EPYC, Intel Xeon).", "HSE06-D3(BJ) single point in VASP, after a rough start in RPBE, 2 runs (64 to 66 atoms): 10,542 to 22,006 s each on 32 vCPUs (AMD EPYC, Intel Xeon).", "a single point in VASP, with no result as it ran out of memory: 1,657 s on 32 vCPUs (AMD EPYC).", "a run of VASP that needed more memory (66 atoms): 1,365 s on 32 vCPUs (Intel Xeon).", "r²SCAN+rVV10 force constants by finite differences in VASP, 2 runs (64 to 66 atoms): 8,242 to 23,690 s each on 32 vCPUs (Intel Xeon).", "r²SCAN+rVV10 force constants by finite differences in VASP (2 atoms): 323 s on 8 vCPUs (AMD EPYC)."]}